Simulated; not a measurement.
{"material": "V₂B₃ on β-Ga₂O₃(001)", "family": "contacts to zinc oxide and gallium oxide", "design": {"semiconductor": "beta-Ga2O3", "face": "(001)", "contact": "V2B3"}, "name": "V₂B₃ on β-Ga₂O₃(001)", "semiconductor": "beta-Ga2O3", "semiconductor_face": "(001)", "contact": "V2B3", "contact_structure": "relaxed from COD 1510956", "contact_space_group": "Cmcm", "spin": "none, so any magnetic order is left out", "terminating_element": null, "segregated_element": null, "method": "Periodic cells of alternating semiconductor and contact, each with two interfaces and its own orientation of the contact, which takes the strain. The learned potential PET-MAD chose each cell's endings and arrangement. The DFT code then relaxed all but the semiconductor's middle in r²SCAN (PAW, 480 eV). A barrier joins r²SCAN's Fermi level to the bulk's HSE06 band edges through the electrostatic potential in that middle. It and the interface energy are means of the cell's two interfaces. The interface energy is against the bulk semiconductor and the strained contact, whose strain energy is the learned potential's, at the chemical potentials given, which are in the middle of any range that is left free, and against the pure element for any added atoms. That with no reservoir has each cell at the potentials that favour it least, of those that the two crystals allow. A relaxation has settled once its forces are under 0.12 eV/Å and the next step promises under 0.03 eV, or once they are under 0.35 eV/Å and two steps have gained under 0.03 eV.", "check_against_measurements": {"summary": "This method failed its comparison with measurements on such contacts. Against published electron barriers of 28 contacts on ZnO and β-Ga₂O₃, it was 0.57 eV off (root mean square), and 0.28 eV too low on average. The difference between two contacts was 0.75 eV off, which is worse than the 0.25 eV of predicting none, as it makes barriers vary with the metal far more than measured ones do. Compounds and interface energies are unchecked. That comparison came before the search was made to favour stoichiometric faces, and a rerun of most of its cases was still worse than predicting none. The calculated gaps of ZnO and β-Ga₂O₃ are only 2.50 and 4.19 eV, against a measured 3.35 (as quoted in Allen's thesis, University of Canterbury, 2008) and 4.88 (as quoted by Mock et al., Physical Review B 96, 245205, 2017), so hole barriers are probably too low. So these values are this method's, and aren't known to be a real contact's.", "properties": {}}, "notes": ["every interface is clean and at 0 K; the search lets the outer 3 to 4 Å of each crystal mix, which for a reactive metal can take up most or all of the contact, as that may be only 11 Å thick", "the search is short and can miss the lowest arrangement, and the barriers have no image lowering or band bending", "the k-mesh is shifted to leave out the zone's centre, so states at a band's very edge aren't sampled; a negative barrier means that the Fermi level lies in the band, and its size is rough", "in choosing the cells, any more or less O than a stoichiometric face has was priced at whichever end of the semiconductor's range of chemical potentials favours it least"], "caution": "Some of these results are doubtful; see the notes after them.", "electron_barrier_eV": 0.22, "hole_barrier_eV": 3.97, "hse06_band_gap_eV": 4.19, "interface_energy_J_per_m2": 2.24, "interface_energy_with_no_reservoir_J_per_m2": 3.05, "values_are": "means over the cells", "cells_without_a_result": 0, "barrier_standard_error_eV": 0.16, "barrier_standard_error_is": "from the 0.27 eV by which such a contact's cells usually scatter", "chemical_potentials_against_the_elements_eV": {"Ga": -2.61, "O": -1.74, "V": -1.06, "B": -0.71}, "cells": [{"contact_face": "(010)", "contact_strains_percent": [2.3, 1.4], "area_angstrom2": 74.5, "formula": "B96Ga64O96V72", "electron_barrier_eV": -0.02, "hole_barrier_eV": 4.21, "interface_energy_J_per_m2": 2.27, "rough_electron_barriers_at_the_semiconductors_upper_and_lower_faces_from_the_field_in_its_middle_eV": [-0.11, 0.07], "k_mesh": [4, 2, 1], "largest_force_eV_per_angstrom": 0.045, "relaxation_settled": true, "thickest_mixed_layer_angstrom": 0.0, "contact_atoms": 168, "contact_atoms_over_3.6_angstrom_from_the_semiconductors": 126, "structure_from_the_learned_potential": {"lattice_angstrom": [[-6.077, 0.0, 0.0], [0.0, -12.256, 0.0], [-2.993, -0.079, 42.486]], "species": ["V", "V", "V", "V", "V", "V", "V", "V", "B", "B", "B", "B", "B", "B", "B", "B", "B", "B", "B", "B", "B", "B", "B", "B", "V", "V", "V", "V", "V", "V", "V", "V", "O", "O", "O", "O", "Ga", "Ga", "O", "O", "Ga", "Ga", "O", "O", "Ga", "Ga", "Ga", "Ga", "O", "O", "O", "O", "O", "O", "O", "O", "Ga", "Ga", "Ga", "Ga", "O", "O", "O", "O", "Ga", "Ga", "Ga", "Ga", "O", "O", "O", "O", "O", "O", "O", "O", "Ga", "Ga", "Ga", "Ga", "O", "O", "O", "O", "Ga", "Ga", "Ga", "Ga", "O", "O", "O", "O", "O", "O", "O", "O", "Ga", "Ga", "Ga", "Ga", "O", "O", "O", "O", "Ga", "Ga", "Ga", "Ga", "O", "O", "O", "O", "O", "O", "O", "O", "Ga", "Ga", "Ga", "Ga", "O", "O", "O", "O", "Ga", "Ga", "Ga", "Ga", "O", "O", "O", "O", "O", "O", "O", "O", "Ga", "Ga", "Ga", "Ga", "O", "O", "O", "O", "Ga", "Ga", "Ga", "Ga", "O", "O", "O", "O", "O", "O", "O", "O", "Ga", "Ga", "Ga", "Ga", "O", "O", "O", "O", "Ga", "Ga", "Ga", "Ga", "O", "O", "O", "O", "O", "O", "O", "O", "Ga", "Ga", "Ga", "Ga", "O", "O", "Ga", "Ga", "Ga", "Ga", "O", "O", "O", "O", "O", "O", "V", "V", "V", "V", "V", "V", "V", "V", "B", "B", "B", "B", "B", "B", "B", "B", "B", "B", "B", "B", "B", "B", "B", "B", "V", "V", "V", "V", "V", "V", "V", "V", "B", "B", "B", "B", "B", "B", "B", "B", "B", "B", "B", "B", "B", "B", "B", "B", "V", "V", "V", "V", "V", "V", "V", "V", "V", "V", "V", "V", "V", "V", "V", "V", "B", "B", "B", "B", "B", "B", "B", "B", "B", "B", "B", "B", "B", "B", "B", "B", "V", "V", "V", "V", "V", "V", "V", "V", "B", "B", "B", "B", "B", "B", "B", "B", "B", "B", "B", "B", "B", "B", "B", "B", "V", "V", "V", "V", "V", "V", "V", "V", "B", "B", "B", "B", "B", "B", "B", "B", "B", "B", "B", "B", "B", "B", "B", "B", "V", "V", "V", "V", "V", "V", "V", "V"], "cartesian_positions_angstrom": [[-5.631, -7.494, -14.603], [-2.593, -7.494, -14.603], [-5.654, -4.382, -14.584], [-2.615, -4.382, -14.584], [-2.626, -10.521, -14.572], [-5.664, -10.521, -14.572], [-5.68, -1.354, -14.541], [-2.642, -1.354, -14.541], [-1.07, -5.934, -13.997], [-4.108, -5.934, -13.997], [-1.13, -12.034, -13.905], [-4.168, -12.034, -13.905], [-4.12, -9.013, -13.869], [-1.081, -9.013, -13.869], [-1.115, -2.884, -13.826], [-4.154, -2.884, -13.826], [-5.612, -5.931, -13.089], [-2.574, -5.931, -13.089], [-5.7, -12.038, -13.005], [-2.662, -12.038, -13.005], [-5.632, -8.999, -12.968], [-2.594, -8.999, -12.968], [-2.642, -2.907, -12.879], [-5.68, -2.907, -12.879], [-4.056, -7.363, -12.286], [-1.017, -7.363, -12.286], [-1.149, -1.231, -12.24], [-4.187, -1.231, -12.24], [-1.1, -4.565, -12.181], [-4.138, -4.565, -12.181], [-4.18, -10.623, -12.042], [-1.142, -10.623, -12.042], [-3.89, -5.974, -10.884], [-0.852, -5.974, -10.884], [-1.234, -12.237, -10.717], [-4.273, -12.237, -10.717], [-2.442, -8.382, -10.516], [-5.481, -8.382, -10.516], [-2.721, -10.224, -10.511], [-5.76, -10.224, -10.511], [-5.948, -2.581, -10.422], [-2.91, -2.581, -10.422], [-1.457, -3.763, -10.107], [-4.495, -3.763, -10.107], [-5.847, -11.876, -9.524], [-2.809, -11.876, -9.524], [-4.694, -5.564, -9.29], [-1.656, -5.564, -9.29], [-4.895, -7.524, -8.861], [-1.857, -7.524, -8.861], [-2.917, -1.482, -8.838], [-5.956, -1.482, -8.838], [-4.451, -11.643, -8.162], [-1.413, -11.643, -8.162], [-0.115, -5.438, -8.107], [-3.153, -5.438, -8.107], [-4.497, -1.292, -7.453], [-1.459, -1.292, -7.453], [-0.057, -7.482, -7.397], [-3.096, -7.482, -7.397], [-3.068, -9.384, -7.24], [-0.03, -9.384, -7.24], [-1.528, -3.202, -7.184], [-4.566, -3.202, -7.184], [-1.544, -10.342, -6.824], [-4.582, -10.342, -6.824], [-0.013, -4.106, -6.755], [-3.051, -4.106, -6.755], [-4.587, -7.083, -6.292], [-2.999, -0.945, -6.286], [-1.549, -7.083, -6.292], [0.039, -0.945, -6.286], [-4.564, -10.761, -5.056], [-3.039, -4.661, -5.04], [-1.526, -10.761, -5.057], [-0.001, -4.661, -5.04], [-4.557, -7.505, -4.484], [-3.038, -1.377, -4.484], [-1.519, -7.505, -4.484], [0.0, -1.377, -4.484], [-4.557, -2.371, -4.196], [-3.038, -8.498, -4.196], [-1.519, -2.371, -4.196], [0.0, -8.498, -4.196], [-4.557, -4.28, -3.866], [-3.038, -10.408, -3.866], [-1.519, -4.28, -3.866], [0.0, -10.408, -3.866], [-4.557, -6.171, -3.178], [-3.038, -0.043, -3.178], [-1.519, -6.171, -3.178], [0.0, -0.043, -3.178], [-4.557, -10.242, -2.462], [-3.038, -4.115, -2.462], [-1.519, -10.242, -2.462], [0.0, -4.115, -2.462], [-4.557, -12.133, -1.775], [-3.038, -6.005, -1.775], [-1.519, -12.133, -1.775], [0.0, -6.005, -1.775], [-4.557, -1.787, -1.445], [-3.038, -7.915, -1.445], [-1.519, -1.787, -1.445], [0.0, -7.915, -1.445], [-4.557, -8.908, -1.156], [-3.038, -2.78, -1.156], [-1.519, -8.908, -1.156], [0.0, -2.78, -1.156], [-4.557, -5.652, -0.616], [-3.038, -11.78, -0.616], [-1.519, -5.652, -0.616], [0.0, -11.78, -0.616], [-4.557, -9.376, 0.616], [-3.038, -3.248, 0.616], [-1.519, -9.376, 0.616], [0.0, -3.248, 0.616], [-4.557, -6.119, 1.156], [-3.038, -12.247, 1.156], [-1.519, -6.119, 1.156], [0.0, -12.247, 1.156], [-4.557, -0.985, 1.445], [-3.038, -7.113, 1.445], [-1.519, -0.985, 1.445], [0.0, -7.113, 1.445], [-4.557, -2.894, 1.775], [-3.038, -9.022, 1.775], [-1.519, -2.894, 1.775], [0.0, -9.022, 1.775], [-4.557, -4.785, 2.462], [-3.038, -10.913, 2.462], [-1.519, -4.785, 2.462], [0.0, -10.913, 2.462], [-4.557, -8.857, 3.178], [-3.038, -2.729, 3.178], [-1.519, -8.857, 3.178], [0.0, -2.729, 3.178], [-4.557, -10.747, 3.866], [-3.038, -4.619, 3.866], [-1.519, -10.747, 3.866], [0.0, -4.619, 3.866], [-4.557, -0.401, 4.196], [-3.038, -6.529, 4.196], [-1.519, -0.401, 4.196], [0.0, -6.529, 4.196], [-4.557, -7.522, 4.484], [-3.038, -1.394, 4.484], [-1.519, -7.522, 4.484], [0.0, -1.394, 4.484], [-4.563, -4.27, 5.059], [-3.038, -10.366, 5.04], [-1.525, -4.27, 5.059], [0.0, -10.366, 5.04], [-4.59, -7.944, 6.292], [-2.996, -1.833, 6.282], [-1.551, -7.944, 6.292], [0.042, -1.833, 6.282], [-0.01, -10.916, 6.758], [-3.048, -10.916, 6.758], [-1.541, -4.691, 6.826], [-4.579, -4.691, 6.826], [-1.525, -11.828, 7.176], [-4.563, -11.828, 7.176], [-3.065, -5.648, 7.245], [-0.027, -5.648, 7.245], [-0.059, -7.551, 7.399], [-3.098, -7.552, 7.399], [-1.455, -1.482, 7.445], [-4.493, -1.483, 7.445], [-0.12, -9.583, 8.107], [-3.158, -9.583, 8.107], [-1.406, -3.386, 8.162], [-4.444, -3.385, 8.162], [-5.951, -1.293, 8.826], [-2.913, -1.294, 8.827], [-4.885, -7.503, 8.86], [-1.846, -7.503, 8.86], [-4.703, -9.458, 9.302], [-1.664, -9.458, 9.302], [-2.784, -3.147, 9.53], [-5.822, -3.147, 9.53], [-4.52, -11.26, 10.086], [-1.481, -11.26, 10.086], [-5.966, -0.191, 10.395], [-2.928, -0.191, 10.395], [-5.446, -6.644, 10.51], [-2.408, -6.645, 10.51], [-5.729, -4.8, 10.515], [-2.69, -4.8, 10.515], [-1.204, -2.776, 10.724], [-4.242, -2.776, 10.724], [-3.855, -9.054, 10.883], [-0.817, -9.054, 10.883], [-1.108, -4.422, 12.056], [-4.145, -4.422, 12.056], [-4.1, -10.476, 12.192], [-1.062, -10.476, 12.192], [-4.149, -1.514, 12.244], [-1.11, -1.514, 12.244], [-4.011, -7.647, 12.285], [-0.973, -7.647, 12.285], [-2.599, -12.107, 12.885], [-5.637, -12.107, 12.885], [-2.555, -6.022, 12.968], [-5.594, -6.023, 12.968], [-2.622, -2.971, 13.003], [-5.66, -2.971, 13.003], [-5.575, -9.094, 13.084], [-2.537, -9.094, 13.084], [-1.074, -12.131, 13.779], [-4.113, -12.131, 13.779], [-1.041, -5.996, 13.806], [-4.08, -5.996, 13.806], [-4.133, -2.99, 13.826], [-1.095, -2.99, 13.826], [-4.064, -9.092, 13.909], [-1.026, -9.092, 13.909], [-2.597, -1.412, 14.676], [-5.635, -1.412, 14.676], [-2.588, -4.494, 14.693], [-5.627, -4.494, 14.693], [-2.553, -7.53, 14.722], [-5.591, -7.53, 14.722], [-2.571, -10.622, 14.714], [-5.61, -10.622, 14.714], [-1.045, -9.082, 15.616], [-1.052, -6.004, 15.566], [-1.072, -2.962, 15.565], [-1.062, -12.147, 15.544], [-4.083, -9.082, 15.616], [-4.09, -6.004, 15.566], [-4.11, -2.962, 15.565], [-4.1, -12.147, 15.544], [-5.605, -9.081, 16.526], [-5.61, -6.006, 16.498], [-5.624, -2.952, 16.485], [-5.617, -12.146, 16.482], [-2.566, -9.081, 16.526], [-2.572, -6.006, 16.498], [-2.586, -2.952, 16.485], [-2.579, -12.146, 16.482], [-1.048, -7.538, 17.164], [-1.059, -4.48, 17.152], [-1.062, -1.419, 17.141], [-1.053, -10.624, 17.163], [-4.087, -7.538, 17.164], [-4.097, -4.48, 17.152], [-4.1, -1.419, 17.141], [-4.092, -10.624, 17.163], [-5.611, -9.08, 18.811], [-5.613, -6.011, 18.804], [-5.616, -2.948, 18.796], [-5.615, -12.147, 18.797], [-2.573, -9.08, 18.811], [-2.574, -6.011, 18.804], [-2.578, -2.948, 18.796], [-2.576, -12.147, 18.797], [-1.054, -7.545, 19.454], [-1.057, -4.479, 19.451], [-1.058, -1.42, 19.448], [-1.056, -10.615, 19.454], [-4.093, -7.545, 19.454], [-4.095, -4.479, 19.451], [-4.096, -1.42, 19.448], [-4.094, -10.615, 19.454], [-5.612, -7.545, 20.382], [-5.614, -4.478, 20.38], [-5.615, -1.42, 20.38], [-5.613, -10.617, 20.382], [-2.574, -7.545, 20.382], [-2.576, -4.478, 20.38], [-2.577, -1.42, 20.38], [-2.575, -10.617, 20.382], [-1.055, -9.082, 21.247], [-1.055, -6.012, 21.246], [-1.057, -2.948, 21.245], [-1.057, -12.147, 21.247], [-4.093, -9.082, 21.247], [-4.093, -6.012, 21.246], [-4.095, -2.948, 21.245], [-4.095, -12.147, 21.247], [-5.612, -7.548, 22.101], [-5.613, -4.479, 22.101], [-5.615, -1.419, 22.104], [-5.613, -10.617, 22.103], [-2.573, -7.548, 22.101], [-2.575, -4.479, 22.101], [-2.577, -1.419, 22.104], [-2.575, -10.617, 22.103], [-1.054, -7.549, 22.947], [-1.055, -4.477, 22.949], [-1.057, -1.418, 22.957], [-1.056, -10.616, 22.952], [-4.092, -7.549, 22.947], [-4.093, -4.477, 22.949], [-4.095, -1.418, 22.957], [-4.094, -10.616, 22.952], [-5.61, -6.012, 23.802], [-5.614, -2.945, 23.811], [-5.615, -12.145, 23.813], [-5.611, -9.084, 23.804], [-2.572, -6.012, 23.802], [-2.576, -2.945, 23.811], [-2.577, -12.145, 23.813], [-2.572, -9.084, 23.804], [-1.052, -7.554, 24.666], [-1.054, -4.471, 24.67], [-1.059, -1.419, 24.685], [-1.056, -10.616, 24.675], [-4.09, -7.554, 24.666], [-4.093, -4.471, 24.67], [-4.098, -1.419, 24.685], [-4.094, -10.616, 24.675], [-5.607, -7.55, 25.588], [-5.61, -4.474, 25.594], [-5.617, -1.416, 25.614], [-5.613, -10.613, 25.602], [-2.569, -7.55, 25.588], [-2.572, -4.474, 25.594], [-2.579, -1.416, 25.614], [-2.575, -10.613, 25.602], [-1.046, -6.011, 26.222], [-1.058, -2.947, 26.27], [-1.061, -12.138, 26.261], [-1.049, -9.086, 26.25], [-4.085, -6.011, 26.222], [-4.096, -2.947, 26.27], [-4.099, -12.138, 26.261], [-4.088, -9.086, 26.25]]}, "structure_relaxed_in_r2scan": {"lattice_angstrom": [[-6.077, 0.0, 0.0], [0.0, -12.256, 0.0], [-3.078, -0.085, 42.474]], "species": ["V", "V", "V", "V", "V", "V", "V", "V", "B", "B", "B", "B", "B", "B", "B", "B", "B", "B", "B", "B", "B", "B", "B", "B", "V", "V", "V", "V", "V", "V", "V", "V", "O", "O", "O", "O", "Ga", "Ga", "O", "O", "Ga", "Ga", "O", "O", "Ga", "Ga", "Ga", "Ga", "O", "O", "O", "O", "O", "O", "O", "O", "Ga", "Ga", "Ga", "Ga", "O", "O", "O", "O", "Ga", "Ga", "Ga", "Ga", "O", "O", "O", "O", "O", "O", "O", "O", "Ga", "Ga", "Ga", "Ga", "O", "O", "O", "O", "Ga", "Ga", "Ga", "Ga", "O", "O", "O", "O", "O", "O", "O", "O", "Ga", "Ga", "Ga", "Ga", "O", "O", "O", "O", "Ga", "Ga", "Ga", "Ga", "O", "O", "O", "O", "O", "O", "O", "O", "Ga", "Ga", "Ga", "Ga", "O", "O", "O", "O", "Ga", "Ga", "Ga", "Ga", "O", "O", "O", "O", "O", "O", "O", "O", "Ga", "Ga", "Ga", "Ga", "O", "O", "O", "O", "Ga", "Ga", "Ga", "Ga", "O", "O", "O", "O", "O", "O", "O", "O", "Ga", "Ga", "Ga", "Ga", "O", "O", "O", "O", "Ga", "Ga", "Ga", "Ga", "O", "O", "O", "O", "O", "O", "O", "O", "Ga", "Ga", "Ga", "Ga", "O", "O", "Ga", "Ga", "Ga", "Ga", "O", "O", "O", "O", "O", "O", "V", "V", "V", "V", "V", "V", "V", "V", "B", "B", "B", "B", "B", "B", "B", "B", "B", "B", "B", "B", "B", "B", "B", "B", "V", "V", "V", "V", "V", "V", "V", "V", "B", "B", "B", "B", "B", "B", "B", "B", "B", "B", "B", "B", "B", "B", "B", "B", "V", "V", "V", "V", "V", "V", "V", "V", "V", "V", "V", "V", "V", "V", "V", "V", "B", "B", "B", "B", "B", "B", "B", "B", "B", "B", "B", "B", "B", "B", "B", "B", "V", "V", "V", "V", "V", "V", "V", "V", "B", "B", "B", "B", "B", "B", "B", "B", "B", "B", "B", "B", "B", "B", "B", "B", "V", "V", "V", "V", "V", "V", "V", "V", "B", "B", "B", "B", "B", "B", "B", "B", "B", "B", "B", "B", "B", "B", "B", "B", "V", "V", "V", "V", "V", "V", "V", "V"], "cartesian_positions_angstrom": [[-5.521, -7.481, -14.593], [-2.483, -7.481, -14.593], [-5.551, -4.371, -14.583], [-2.513, -4.371, -14.583], [-2.538, -10.51, -14.555], [-5.576, -10.51, -14.555], [-5.584, -1.353, -14.557], [-2.546, -1.353, -14.557], [-0.954, -5.925, -13.984], [-3.992, -5.925, -13.984], [-1.043, -12.042, -13.896], [-4.082, -12.042, -13.896], [-4.019, -8.993, -13.862], [-0.98, -8.993, -13.862], [-1.019, -2.877, -13.847], [-4.057, -2.877, -13.847], [-5.488, -5.919, -13.07], [-2.449, -5.919, -13.07], [-5.617, -12.052, -13.0], [-2.579, -12.052, -13.0], [-5.528, -8.974, -12.958], [-2.49, -8.974, -12.958], [-2.545, -2.895, -12.92], [-5.583, -2.895, -12.92], [-3.93, -7.347, -12.275], [-0.892, -7.347, -12.275], [-1.058, -1.249, -12.241], [-4.096, -1.249, -12.241], [-0.99, -4.561, -12.161], [-4.029, -4.561, -12.161], [-4.109, -10.627, -12.03], [-1.07, -10.627, -12.03], [-3.585, -5.918, -10.73], [-0.546, -5.918, -10.73], [-1.174, -12.284, -10.681], [-4.213, -12.284, -10.681], [-2.352, -8.426, -10.537], [-5.39, -8.426, -10.537], [-2.643, -10.28, -10.527], [-5.681, -10.281, -10.527], [-6.015, -2.572, -10.369], [-2.977, -2.572, -10.369], [-1.559, -3.792, -10.116], [-4.597, -3.792, -10.116], [-5.787, -11.901, -9.519], [-2.749, -11.901, -9.519], [-4.919, -5.623, -9.437], [-1.881, -5.623, -9.437], [-4.925, -7.53, -8.843], [-1.887, -7.53, -8.842], [-2.922, -1.483, -8.766], [-5.96, -1.483, -8.766], [-4.462, -11.632, -8.123], [-1.424, -11.632, -8.123], [-0.217, -5.456, -8.091], [-3.255, -5.456, -8.091], [-4.492, -1.28, -7.42], [-1.454, -1.28, -7.419], [-0.146, -7.42, -7.426], [-3.185, -7.42, -7.426], [-3.113, -9.34, -7.188], [-0.074, -9.34, -7.188], [-1.542, -3.184, -7.095], [-4.58, -3.183, -7.095], [-1.588, -10.307, -6.826], [-4.626, -10.307, -6.826], [-0.026, -4.145, -6.78], [-3.065, -4.146, -6.78], [-4.656, -7.072, -6.266], [-2.999, -0.906, -6.248], [-1.618, -7.072, -6.266], [0.04, -0.906, -6.248], [-4.571, -10.736, -5.038], [-3.042, -4.641, -5.019], [-1.533, -10.736, -5.038], [-0.003, -4.641, -5.019], [-4.557, -7.505, -4.484], [-3.038, -1.377, -4.484], [-1.519, -7.505, -4.484], [0.0, -1.377, -4.484], [-4.557, -2.371, -4.196], [-3.038, -8.498, -4.196], [-1.519, -2.371, -4.196], [0.0, -8.498, -4.196], [-4.557, -4.28, -3.866], [-3.038, -10.408, -3.866], [-1.519, -4.28, -3.866], [0.0, -10.408, -3.866], [-4.557, -6.171, -3.178], [-3.038, -0.043, -3.178], [-1.519, -6.171, -3.178], [0.0, -0.043, -3.178], [-4.557, -10.242, -2.462], [-3.038, -4.115, -2.462], [-1.519, -10.242, -2.462], [0.0, -4.115, -2.462], [-4.557, -12.133, -1.775], [-3.038, -6.005, -1.775], [-1.519, -12.133, -1.775], [0.0, -6.005, -1.775], [-4.557, -1.787, -1.445], [-3.038, -7.915, -1.445], [-1.519, -1.787, -1.445], [0.0, -7.915, -1.445], [-4.557, -8.908, -1.156], [-3.038, -2.78, -1.156], [-1.519, -8.908, -1.156], [0.0, -2.78, -1.156], [-4.557, -5.652, -0.616], [-3.038, -11.78, -0.616], [-1.519, -5.652, -0.616], [0.0, -11.78, -0.616], [-4.557, -9.376, 0.616], [-3.038, -3.248, 0.616], [-1.519, -9.376, 0.616], [0.0, -3.248, 0.616], [-4.557, -6.119, 1.156], [-3.038, -12.247, 1.156], [-1.519, -6.119, 1.156], [0.0, -12.247, 1.156], [-4.557, -0.985, 1.445], [-3.038, -7.113, 1.445], [-1.519, -0.985, 1.445], [0.0, -7.113, 1.445], [-4.557, -2.894, 1.775], [-3.038, -9.022, 1.775], [-1.519, -2.894, 1.775], [0.0, -9.022, 1.775], [-4.557, -4.785, 2.462], [-3.038, -10.913, 2.462], [-1.519, -4.785, 2.462], [0.0, -10.913, 2.462], [-4.557, -8.857, 3.178], [-3.038, -2.729, 3.178], [-1.519, -8.857, 3.178], [0.0, -2.729, 3.178], [-4.557, -10.747, 3.866], [-3.038, -4.619, 3.866], [-1.519, -10.747, 3.866], [0.0, -4.619, 3.866], [-4.557, -0.401, 4.196], [-3.038, -6.529, 4.196], [-1.519, -0.401, 4.196], [0.0, -6.529, 4.196], [-4.557, -7.522, 4.484], [-3.038, -1.394, 4.484], [-1.519, -7.522, 4.484], [0.0, -1.394, 4.484], [-4.571, -4.288, 5.038], [-3.042, -10.386, 5.022], [-1.533, -4.288, 5.038], [-0.004, -10.386, 5.022], [-4.655, -7.962, 6.265], [-3.001, -1.857, 6.252], [-1.616, -7.962, 6.265], [0.037, -1.857, 6.252], [-0.03, -10.888, 6.78], [-3.068, -10.888, 6.78], [-1.587, -4.712, 6.827], [-4.625, -4.712, 6.827], [-1.545, -11.842, 7.107], [-4.583, -11.842, 7.106], [-3.112, -5.685, 7.183], [-0.074, -5.685, 7.183], [-0.145, -7.599, 7.418], [-3.183, -7.599, 7.418], [-1.456, -1.492, 7.429], [-4.494, -1.492, 7.429], [-0.22, -9.575, 8.098], [-3.259, -9.575, 8.098], [-1.425, -3.391, 8.124], [-4.463, -3.391, 8.124], [-5.96, -1.29, 8.78], [-2.922, -1.29, 8.78], [-4.922, -7.504, 8.831], [-1.884, -7.504, 8.831], [-4.891, -9.416, 9.409], [-1.852, -9.416, 9.409], [-2.752, -3.128, 9.528], [-5.79, -3.128, 9.528], [-4.608, -11.222, 10.115], [-1.57, -11.222, 10.116], [-6.012, -0.208, 10.39], [-2.974, -0.208, 10.39], [-5.405, -6.607, 10.517], [-2.366, -6.607, 10.517], [-5.693, -4.764, 10.492], [-2.655, -4.764, 10.492], [-1.18, -2.748, 10.697], [-4.218, -2.748, 10.697], [-3.649, -9.081, 10.764], [-0.61, -9.081, 10.764], [-1.076, -4.407, 12.029], [-4.115, -4.407, 12.029], [-4.048, -10.465, 12.157], [-1.01, -10.465, 12.157], [-4.106, -1.5, 12.258], [-1.068, -1.5, 12.258], [-3.958, -7.643, 12.275], [-0.92, -7.643, 12.275], [-2.565, -12.116, 12.92], [-5.603, -12.116, 12.92], [-2.51, -6.046, 12.964], [-5.549, -6.046, 12.964], [-2.589, -2.967, 13.0], [-5.628, -2.967, 13.0], [-5.517, -9.096, 13.061], [-2.478, -9.096, 13.061], [-1.04, -12.127, 13.787], [-4.078, -12.127, 13.787], [-0.998, -5.999, 13.799], [-4.037, -5.999, 13.799], [-4.1, -2.984, 13.817], [-1.062, -2.984, 13.817], [-4.009, -9.086, 13.894], [-0.97, -9.086, 13.894], [-2.556, -1.402, 14.693], [-5.595, -1.402, 14.693], [-2.552, -4.498, 14.695], [-5.591, -4.498, 14.695], [-2.509, -7.536, 14.713], [-5.548, -7.536, 14.713], [-2.53, -10.628, 14.71], [-5.568, -10.628, 14.71], [-1.008, -9.088, 15.595], [-1.016, -6.003, 15.547], [-1.039, -2.966, 15.552], [-1.029, -12.141, 15.542], [-4.046, -9.088, 15.595], [-4.054, -6.003, 15.547], [-4.077, -2.966, 15.552], [-4.068, -12.141, 15.542], [-5.57, -9.086, 16.518], [-5.577, -6.01, 16.49], [-5.595, -2.956, 16.482], [-5.587, -12.148, 16.484], [-2.532, -9.086, 16.518], [-2.538, -6.01, 16.49], [-2.556, -2.956, 16.482], [-2.549, -12.148, 16.484], [-1.015, -7.544, 17.157], [-1.031, -4.484, 17.144], [-1.036, -1.426, 17.139], [-1.023, -10.623, 17.161], [-4.053, -7.544, 17.157], [-4.069, -4.484, 17.144], [-4.075, -1.426, 17.139], [-4.062, -10.623, 17.161], [-5.587, -9.082, 18.793], [-5.588, -6.015, 18.784], [-5.591, -2.949, 18.782], [-5.589, -12.144, 18.786], [-2.549, -9.082, 18.793], [-2.55, -6.015, 18.784], [-2.553, -2.949, 18.782], [-2.551, -12.144, 18.786], [-1.032, -7.548, 19.445], [-1.034, -4.482, 19.439], [-1.035, -1.419, 19.439], [-1.033, -10.614, 19.448], [-4.07, -7.548, 19.445], [-4.072, -4.482, 19.439], [-4.073, -1.419, 19.439], [-4.071, -10.614, 19.448], [-5.59, -7.546, 20.376], [-5.592, -4.481, 20.371], [-5.594, -1.42, 20.374], [-5.592, -10.617, 20.38], [-2.552, -7.546, 20.376], [-2.554, -4.481, 20.371], [-2.555, -1.42, 20.374], [-2.554, -10.617, 20.38], [-1.034, -9.079, 21.246], [-1.034, -6.013, 21.238], [-1.037, -2.948, 21.241], [-1.036, -12.143, 21.247], [-4.073, -9.079, 21.246], [-4.072, -6.013, 21.238], [-4.075, -2.948, 21.241], [-4.075, -12.143, 21.247], [-5.592, -7.549, 22.094], [-5.594, -4.478, 22.091], [-5.596, -1.42, 22.097], [-5.594, -10.615, 22.099], [-2.553, -7.549, 22.094], [-2.555, -4.478, 22.091], [-2.558, -1.42, 22.097], [-2.556, -10.615, 22.099], [-1.035, -7.551, 22.944], [-1.037, -4.479, 22.942], [-1.039, -1.422, 22.951], [-1.038, -10.614, 22.953], [-4.073, -7.551, 22.944], [-4.075, -4.479, 22.942], [-4.077, -1.422, 22.951], [-4.076, -10.614, 22.953], [-5.59, -6.016, 23.802], [-5.598, -2.951, 23.808], [-5.601, -12.145, 23.813], [-5.594, -9.086, 23.808], [-2.551, -6.016, 23.802], [-2.559, -2.951, 23.808], [-2.563, -12.145, 23.813], [-2.556, -9.086, 23.808], [-1.033, -7.552, 24.662], [-1.037, -4.478, 24.661], [-1.042, -1.417, 24.677], [-1.04, -10.616, 24.674], [-4.072, -7.552, 24.662], [-4.075, -4.478, 24.661], [-4.08, -1.417, 24.677], [-4.078, -10.616, 24.674], [-5.59, -7.55, 25.585], [-5.593, -4.484, 25.587], [-5.601, -1.415, 25.606], [-5.597, -10.612, 25.606], [-2.551, -7.55, 25.585], [-2.555, -4.484, 25.587], [-2.562, -1.415, 25.606], [-2.559, -10.612, 25.606], [-1.028, -6.015, 26.222], [-1.044, -2.956, 26.254], [-1.045, -12.136, 26.256], [-1.032, -9.084, 26.26], [-4.066, -6.015, 26.222], [-4.082, -2.956, 26.254], [-4.083, -12.136, 26.256], [-4.07, -9.084, 26.26]]}}, {"contact_face": "(010)", "contact_strains_percent": [3.2, 0.5], "area_angstrom2": 74.5, "formula": "B96Ga64O96V72", "electron_barrier_eV": 0.24, "hole_barrier_eV": 3.95, "interface_energy_J_per_m2": 2.25, "k_mesh": [4, 2, 1], "largest_force_eV_per_angstrom": 0.084, "relaxation_settled": true, "thickest_mixed_layer_angstrom": 0.0, "contact_atoms": 168, "contact_atoms_over_3.6_angstrom_from_the_semiconductors": 128, "structure_from_the_learned_potential": {"lattice_angstrom": [[-6.077, 0.0, 0.0], [0.0, -12.256, 0.0], [3.035, -0.218, 42.445]], "species": ["V", "V", "V", "V", "V", "V", "V", "V", "B", "B", "B", "B", "B", "B", "B", "B", "B", "B", "B", "B", "B", "B", "B", "B", "V", "V", "V", "V", "V", "V", "V", "V", "O", "O", "O", "O", "O", "O", "Ga", "Ga", "Ga", "Ga", "O", "O", "Ga", "Ga", "Ga", "Ga", "O", "O", "O", "O", "O", "O", "O", "O", "Ga", "Ga", "Ga", "Ga", "O", "O", "O", "O", "Ga", "Ga", "Ga", "Ga", "O", "O", "O", "O", "O", "O", "O", "O", "Ga", "Ga", "Ga", "Ga", "O", "O", "O", "O", "Ga", "Ga", "Ga", "Ga", "O", "O", "O", "O", "O", "O", "O", "O", "Ga", "Ga", "Ga", "Ga", "O", "O", "O", "O", "Ga", "Ga", "Ga", "Ga", "O", "O", "O", "O", "O", "O", "O", "O", "Ga", "Ga", "Ga", "Ga", "O", "O", "O", "O", "Ga", "Ga", "Ga", "Ga", "O", "O", "O", "O", "O", "O", "O", "O", "Ga", "Ga", "Ga", "Ga", "O", "O", "O", "O", "Ga", "Ga", "Ga", "Ga", "O", "O", "O", "O", "O", "O", "O", "O", "Ga", "Ga", "Ga", "Ga", "O", "O", "O", "O", "Ga", "Ga", "Ga", "Ga", "O", "O", "O", "O", "O", "O", "O", "O", "Ga", "Ga", "Ga", "Ga", "O", "O", "Ga", "Ga", "O", "O", "Ga", "Ga", "O", "O", "O", "O", "V", "V", "V", "V", "V", "V", "V", "V", "B", "B", "B", "B", "B", "B", "B", "B", "B", "B", "B", "B", "B", "B", "B", "B", "V", "V", "V", "V", "V", "V", "V", "V", "V", "V", "V", "V", "V", "V", "V", "V", "B", "B", "B", "B", "B", "B", "B", "B", "B", "B", "B", "B", "B", "B", "B", "B", "V", "V", "V", "V", "V", "V", "V", "V", "B", "B", "B", "B", "B", "B", "B", "B", "B", "B", "B", "B", "B", "B", "B", "B", "V", "V", "V", "V", "V", "V", "V", "V", "B", "B", "B", "B", "B", "B", "B", "B", "B", "B", "B", "B", "B", "B", "B", "B", "V", "V", "V", "V", "V", "V", "V", "V", "V", "V", "V", "V", "V", "V", "V", "V", "B", "B", "B", "B", "B", "B", "B", "B", "B", "B", "B", "B", "B", "B", "B", "B"], "cartesian_positions_angstrom": [[-2.386, -11.998, -14.735], [-5.424, -11.998, -14.735], [-2.443, -5.864, -14.68], [-5.481, -5.864, -14.68], [-2.413, -8.953, -14.677], [-5.452, -8.953, -14.677], [-5.442, -2.824, -14.677], [-2.404, -2.824, -14.677], [-0.85, -1.297, -13.833], [-3.888, -1.297, -13.833], [-0.924, -7.44, -13.801], [-3.962, -7.44, -13.801], [-0.886, -10.458, -13.8], [-3.924, -10.458, -13.8], [-3.96, -4.334, -13.766], [-0.921, -4.334, -13.766], [-0.832, -12.004, -13.043], [-3.87, -12.004, -13.043], [-3.994, -5.887, -13.0], [-0.956, -5.887, -13.0], [-0.871, -2.804, -12.949], [-3.909, -2.804, -12.949], [-0.901, -8.963, -12.882], [-3.94, -8.963, -12.882], [-5.506, -7.344, -12.24], [-2.467, -7.344, -12.24], [-2.327, -1.178, -12.251], [-5.365, -1.178, -12.251], [-5.446, -10.62, -12.159], [-2.408, -10.62, -12.159], [-2.484, -4.482, -12.032], [-5.522, -4.482, -12.032], [-5.097, -12.031, -10.782], [-2.059, -12.03, -10.782], [-5.653, -6.109, -10.717], [-2.615, -6.109, -10.717], [-1.042, -4.106, -10.523], [-4.081, -4.106, -10.523], [-3.802, -2.262, -10.52], [-0.764, -2.262, -10.52], [-1.441, -8.722, -10.352], [-4.48, -8.722, -10.352], [-0.013, -9.911, -10.058], [-3.051, -9.911, -10.058], [-1.19, -5.747, -9.503], [-4.228, -5.746, -9.503], [-0.249, -11.73, -9.39], [-3.287, -11.73, -9.39], [-3.348, -1.399, -8.863], [-0.309, -1.399, -8.863], [-4.401, -7.599, -8.811], [-1.362, -7.6, -8.811], [-5.919, -5.507, -8.148], [-2.881, -5.506, -8.147], [-1.684, -11.596, -8.107], [-4.722, -11.596, -8.107], [-2.956, -7.425, -7.418], [-5.994, -7.425, -7.418], [-4.64, -1.315, -7.415], [-1.601, -1.315, -7.415], [-4.579, -3.234, -7.257], [-1.541, -3.234, -7.257], [-3.043, -9.329, -7.153], [-0.005, -9.329, -7.153], [-0.016, -4.182, -6.824], [-3.054, -4.181, -6.824], [-1.529, -10.273, -6.773], [-4.568, -10.273, -6.773], [-4.5, -7.051, -6.273], [-3.091, -0.96, -6.288], [-1.462, -7.051, -6.273], [-0.053, -0.96, -6.288], [-4.557, -10.788, -5.038], [-3.044, -4.624, -5.06], [-1.519, -10.788, -5.038], [-0.005, -4.624, -5.06], [-4.557, -7.505, -4.484], [-3.038, -1.377, -4.484], [-1.519, -7.505, -4.484], [0.0, -1.377, -4.484], [-4.557, -2.371, -4.196], [-3.038, -8.498, -4.196], [-1.519, -2.371, -4.196], [0.0, -8.498, -4.196], [-4.557, -4.28, -3.866], [-3.038, -10.408, -3.866], [-1.519, -4.28, -3.866], [0.0, -10.408, -3.866], [-4.557, -6.171, -3.178], [-3.038, -0.043, -3.178], [-1.519, -6.171, -3.178], [0.0, -0.043, -3.178], [-4.557, -10.242, -2.462], [-3.038, -4.115, -2.462], [-1.519, -10.242, -2.462], [0.0, -4.115, -2.462], [-4.557, -12.133, -1.775], [-3.038, -6.005, -1.775], [-1.519, -12.133, -1.775], [0.0, -6.005, -1.775], [-4.557, -1.787, -1.445], [-3.038, -7.915, -1.445], [-1.519, -1.787, -1.445], [0.0, -7.915, -1.445], [-4.557, -8.908, -1.156], [-3.038, -2.78, -1.156], [-1.519, -8.908, -1.156], [0.0, -2.78, -1.156], [-4.557, -5.652, -0.616], [-3.038, -11.78, -0.616], [-1.519, -5.652, -0.616], [0.0, -11.78, -0.616], [-4.557, -9.376, 0.616], [-3.038, -3.248, 0.616], [-1.519, -9.376, 0.616], [0.0, -3.248, 0.616], [-4.557, -6.119, 1.156], [-3.038, -12.247, 1.156], [-1.519, -6.119, 1.156], [0.0, -12.247, 1.156], [-4.557, -0.985, 1.445], [-3.038, -7.113, 1.445], [-1.519, -0.985, 1.445], [0.0, -7.113, 1.445], [-4.557, -2.894, 1.775], [-3.038, -9.022, 1.775], [-1.519, -2.894, 1.775], [0.0, -9.022, 1.775], [-4.557, -4.785, 2.462], [-3.038, -10.913, 2.462], [-1.519, -4.785, 2.462], [0.0, -10.913, 2.462], [-4.557, -8.857, 3.178], [-3.038, -2.729, 3.178], [-1.519, -8.857, 3.178], [0.0, -2.729, 3.178], [-4.557, -10.747, 3.866], [-3.038, -4.619, 3.866], [-1.519, -10.747, 3.866], [0.0, -4.619, 3.866], [-4.557, -0.401, 4.196], [-3.038, -6.529, 4.196], [-1.519, -0.401, 4.196], [0.0, -6.529, 4.196], [-4.557, -7.522, 4.484], [-3.038, -1.394, 4.484], [-1.519, -7.522, 4.484], [0.0, -1.394, 4.484], [-4.556, -4.241, 5.039], [-3.042, -10.403, 5.06], [-1.518, -4.241, 5.039], [-0.004, -10.403, 5.06], [-4.5, -7.973, 6.275], [-3.089, -1.813, 6.287], [-1.462, -7.973, 6.275], [-0.051, -1.813, 6.287], [-1.526, -4.757, 6.774], [-4.565, -4.757, 6.774], [-3.052, -10.847, 6.824], [-0.014, -10.847, 6.824], [-0.002, -5.7, 7.158], [-3.04, -5.7, 7.158], [-1.539, -11.795, 7.255], [-4.578, -11.795, 7.255], [-1.599, -1.458, 7.412], [-4.637, -1.458, 7.412], [-2.956, -7.604, 7.419], [-5.994, -7.604, 7.418], [-1.679, -3.433, 8.104], [-4.717, -3.433, 8.105], [-2.881, -9.517, 8.142], [-5.921, -9.516, 8.142], [-4.396, -7.428, 8.819], [-1.356, -7.428, 8.818], [-0.308, -1.372, 8.861], [-3.347, -1.372, 8.861], [-3.286, -3.295, 9.391], [-0.248, -3.295, 9.391], [-4.219, -9.281, 9.508], [-1.181, -9.281, 9.508], [-3.023, -5.121, 10.064], [-6.061, -5.121, 10.064], [-4.453, -6.308, 10.352], [-1.414, -6.308, 10.352], [-4.076, -10.927, 10.51], [-1.038, -10.928, 10.51], [-0.768, -0.514, 10.514], [-3.806, -0.514, 10.514], [-5.65, -8.922, 10.714], [-2.613, -8.922, 10.714], [-2.044, -3.001, 10.771], [-5.083, -3.001, 10.771], [-2.481, -10.608, 12.022], [-5.519, -10.608, 12.022], [-2.41, -4.432, 12.143], [-5.448, -4.432, 12.143], [-5.51, -7.705, 12.226], [-2.472, -7.705, 12.226], [-2.332, -1.602, 12.236], [-5.37, -1.602, 12.236], [-0.909, -6.081, 12.878], [-3.948, -6.081, 12.878], [-0.882, 0.015, 12.94], [-3.92, 0.015, 12.94], [-3.994, -9.166, 12.99], [-0.955, -9.166, 12.99], [-3.881, -3.043, 13.029], [-0.843, -3.043, 13.029], [-3.961, -10.706, 13.831], [-0.923, -10.706, 13.831], [-0.89, -4.577, 13.864], [-3.928, -4.577, 13.864], [-0.929, -7.615, 13.868], [-3.967, -7.615, 13.868], [-0.859, -1.498, 13.899], [-3.897, -1.498, 13.899], [-2.422, -6.092, 14.533], [-5.461, -6.092, 14.533], [-5.447, 0.045, 14.544], [-2.409, 0.045, 14.544], [-5.49, -9.181, 14.554], [-2.452, -9.181, 14.554], [-2.387, -3.043, 14.605], [-5.426, -3.043, 14.605], [-3.929, -1.495, 16.219], [-0.89, -1.495, 16.219], [-3.932, -4.57, 16.215], [-0.894, -4.57, 16.215], [-3.944, -7.628, 16.199], [-0.906, -7.628, 16.199], [-3.94, -10.696, 16.203], [-0.902, -10.696, 16.203], [-2.416, 0.032, 16.86], [-5.454, 0.032, 16.86], [-2.412, -3.034, 16.884], [-5.45, -3.034, 16.884], [-2.42, -6.1, 16.857], [-5.458, -6.1, 16.857], [-2.424, -9.162, 16.862], [-5.462, -9.162, 16.862], [-2.412, -1.498, 17.796], [-5.451, -1.498, 17.796], [-2.415, -4.571, 17.795], [-5.453, -4.571, 17.795], [-2.422, -7.63, 17.785], [-5.46, -7.63, 17.785], [-2.42, -10.693, 17.787], [-5.458, -10.693, 17.787], [-3.934, 0.033, 18.656], [-0.896, 0.033, 18.656], [-3.932, -3.035, 18.659], [-0.894, -3.035, 18.659], [-3.937, -6.101, 18.655], [-0.898, -6.101, 18.655], [-3.939, -9.161, 18.651], [-0.9, -9.161, 18.651], [-2.414, -1.501, 19.517], [-5.452, -1.501, 19.517], [-2.416, -4.568, 19.517], [-5.454, -4.568, 19.517], [-2.418, -7.63, 19.511], [-5.457, -7.63, 19.511], [-2.417, -10.692, 19.512], [-5.455, -10.692, 19.512], [-2.415, 0.032, 20.36], [-5.453, 0.032, 20.36], [-2.414, -3.035, 20.362], [-5.453, -3.035, 20.362], [-2.417, -6.1, 20.361], [-5.455, -6.1, 20.361], [-2.418, -9.161, 20.358], [-5.456, -9.161, 20.358], [-0.895, -1.503, 21.22], [-3.933, -1.503, 21.22], [-0.897, -4.568, 21.221], [-3.935, -4.568, 21.221], [-0.898, -7.63, 21.219], [-3.937, -7.63, 21.219], [-0.897, -10.692, 21.217], [-3.935, -10.692, 21.217], [-2.414, 0.03, 22.081], [-5.453, 0.03, 22.081], [-2.415, -3.037, 22.084], [-5.454, -3.037, 22.084], [-2.418, -6.1, 22.086], [-5.456, -6.1, 22.086], [-2.417, -9.162, 22.082], [-5.455, -9.162, 22.082], [-2.414, -1.504, 23.008], [-5.453, -1.504, 23.008], [-2.417, -4.569, 23.015], [-5.455, -4.569, 23.015], [-2.418, -7.63, 23.012], [-5.456, -7.63, 23.012], [-2.415, -10.694, 23.008], [-5.454, -10.694, 23.008], [-0.894, 0.029, 23.662], [-3.932, 0.029, 23.662], [-0.896, -3.039, 23.667], [-3.934, -3.039, 23.667], [-0.9, -6.1, 23.673], [-3.938, -6.1, 23.673], [-0.898, -9.161, 23.666], [-3.936, -9.161, 23.666], [-2.407, -1.508, 25.302], [-5.446, -1.508, 25.302], [-2.42, -4.569, 25.32], [-5.459, -4.569, 25.32], [-2.423, -7.631, 25.315], [-5.461, -7.631, 25.315], [-2.41, -10.688, 25.306], [-5.448, -10.688, 25.306], [-0.885, 0.03, 25.957], [-3.924, 0.03, 25.957], [-0.894, -3.041, 25.971], [-3.932, -3.041, 25.971], [-0.908, -6.1, 25.982], [-3.947, -6.1, 25.982], [-0.898, -9.162, 25.971], [-3.936, -9.162, 25.971], [-0.882, -1.507, 26.879], [-3.921, -1.507, 26.879], [-0.906, -4.564, 26.914], [-3.944, -4.564, 26.914], [-0.909, -7.639, 26.902], [-3.948, -7.639, 26.902], [-0.888, -10.687, 26.891], [-3.926, -10.687, 26.891]]}, "structure_relaxed_in_r2scan": {"lattice_angstrom": [[-6.077, 0.0, 0.0], [0.0, -12.256, 0.0], [3.019, -0.183, 42.469]], "species": ["V", "V", "V", "V", "V", "V", "V", "V", "B", "B", "B", "B", "B", "B", "B", "B", "B", "B", "B", "B", "B", "B", "B", "B", "V", "V", "V", "V", "V", "V", "V", "V", "O", "O", "O", "O", "O", "O", "Ga", "Ga", "Ga", "Ga", "O", "O", "Ga", "Ga", "Ga", "Ga", "O", "O", "O", "O", "O", "O", "O", "O", "Ga", "Ga", "Ga", "Ga", "O", "O", "O", "O", "Ga", "Ga", "Ga", "Ga", "O", "O", "O", "O", "O", "O", "O", "O", "Ga", "Ga", "Ga", "Ga", "O", "O", "O", "O", "Ga", "Ga", "Ga", "Ga", "O", "O", "O", "O", "O", "O", "O", "O", "Ga", "Ga", "Ga", "Ga", "O", "O", "O", "O", "Ga", "Ga", "Ga", "Ga", "O", "O", "O", "O", "O", "O", "O", "O", "Ga", "Ga", "Ga", "Ga", "O", "O", "O", "O", "Ga", "Ga", "Ga", "Ga", "O", "O", "O", "O", "O", "O", "O", "O", "Ga", "Ga", "Ga", "Ga", "O", "O", "O", "O", "Ga", "Ga", "Ga", "Ga", "O", "O", "O", "O", "O", "O", "O", "O", "Ga", "Ga", "Ga", "Ga", "O", "O", "O", "O", "Ga", "Ga", "Ga", "Ga", "O", "O", "O", "O", "O", "O", "O", "O", "Ga", "Ga", "Ga", "Ga", "O", "O", "Ga", "Ga", "O", "O", "Ga", "Ga", "O", "O", "O", "O", "V", "V", "V", "V", "V", "V", "V", "V", "B", "B", "B", "B", "B", "B", "B", "B", "B", "B", "B", "B", "B", "B", "B", "B", "V", "V", "V", "V", "V", "V", "V", "V", "V", "V", "V", "V", "V", "V", "V", "V", "B", "B", "B", "B", "B", "B", "B", "B", "B", "B", "B", "B", "B", "B", "B", "B", "V", "V", "V", "V", "V", "V", "V", "V", "B", "B", "B", "B", "B", "B", "B", "B", "B", "B", "B", "B", "B", "B", "B", "B", "V", "V", "V", "V", "V", "V", "V", "V", "B", "B", "B", "B", "B", "B", "B", "B", "B", "B", "B", "B", "B", "B", "B", "B", "V", "V", "V", "V", "V", "V", "V", "V", "V", "V", "V", "V", "V", "V", "V", "V", "B", "B", "B", "B", "B", "B", "B", "B", "B", "B", "B", "B", "B", "B", "B", "B"], "cartesian_positions_angstrom": [[-2.357, -12.031, -14.741], [-5.395, -12.031, -14.741], [-2.422, -5.899, -14.682], [-5.46, -5.899, -14.682], [-2.403, -8.977, -14.702], [-5.442, -8.977, -14.702], [-5.416, -2.852, -14.696], [-2.378, -2.852, -14.696], [-0.822, -1.319, -13.839], [-3.86, -1.319, -13.839], [-0.899, -7.466, -13.817], [-3.937, -7.466, -13.817], [-0.868, -10.486, -13.799], [-3.906, -10.486, -13.799], [-3.937, -4.359, -13.772], [-0.898, -4.359, -13.772], [-0.802, -12.026, -13.044], [-3.84, -12.026, -13.044], [-3.968, -5.908, -12.997], [-0.929, -5.908, -12.997], [-0.839, -2.826, -12.957], [-3.877, -2.826, -12.957], [-0.889, -8.983, -12.92], [-3.927, -8.983, -12.92], [-5.473, -7.376, -12.255], [-2.434, -7.376, -12.255], [-2.302, -1.203, -12.271], [-5.34, -1.203, -12.271], [-5.431, -10.648, -12.155], [-2.393, -10.648, -12.155], [-2.462, -4.505, -12.026], [-5.5, -4.505, -12.026], [-5.017, -12.026, -10.718], [-1.979, -12.025, -10.718], [-5.623, -6.133, -10.685], [-2.584, -6.133, -10.685], [-1.01, -4.131, -10.521], [-4.048, -4.131, -10.521], [-3.766, -2.278, -10.525], [-0.728, -2.278, -10.525], [-1.41, -8.692, -10.359], [-4.448, -8.692, -10.359], [0.006, -9.914, -10.101], [-3.032, -9.914, -10.101], [-1.125, -5.765, -9.527], [-4.163, -5.765, -9.527], [-0.315, -11.738, -9.447], [-3.353, -11.738, -9.447], [-3.343, -1.385, -8.828], [-0.305, -1.385, -8.828], [-4.383, -7.596, -8.768], [-1.344, -7.596, -8.768], [-5.935, -5.496, -8.106], [-2.897, -5.496, -8.106], [-1.689, -11.577, -8.086], [-4.728, -11.577, -8.086], [-2.935, -7.398, -7.412], [-5.974, -7.398, -7.412], [-4.68, -1.273, -7.429], [-1.642, -1.273, -7.429], [-4.607, -3.195, -7.186], [-1.569, -3.195, -7.186], [-3.026, -9.302, -7.091], [0.012, -9.302, -7.091], [-0.045, -4.162, -6.825], [-3.083, -4.162, -6.825], [-1.511, -10.267, -6.78], [-4.549, -10.267, -6.78], [-4.489, -7.029, -6.243], [-3.118, -0.932, -6.261], [-1.45, -7.029, -6.243], [-0.079, -0.932, -6.261], [-4.555, -10.764, -5.018], [-3.047, -4.604, -5.037], [-1.516, -10.764, -5.018], [-0.009, -4.604, -5.037], [-4.557, -7.505, -4.484], [-3.038, -1.377, -4.484], [-1.519, -7.505, -4.484], [0.0, -1.377, -4.484], [-4.557, -2.371, -4.196], [-3.038, -8.498, -4.196], [-1.519, -2.371, -4.196], [0.0, -8.498, -4.196], [-4.557, -4.28, -3.866], [-3.038, -10.408, -3.866], [-1.519, -4.28, -3.866], [0.0, -10.408, -3.866], [-4.557, -6.171, -3.178], [-3.038, -0.043, -3.178], [-1.519, -6.171, -3.178], [0.0, -0.043, -3.178], [-4.557, -10.242, -2.462], [-3.038, -4.115, -2.462], [-1.519, -10.242, -2.462], [0.0, -4.115, -2.462], [-4.557, -12.133, -1.775], [-3.038, -6.005, -1.775], [-1.519, -12.133, -1.775], [0.0, -6.005, -1.775], [-4.557, -1.787, -1.445], [-3.038, -7.915, -1.445], [-1.519, -1.787, -1.445], [0.0, -7.915, -1.445], [-4.557, -8.908, -1.156], [-3.038, -2.78, -1.156], [-1.519, -8.908, -1.156], [0.0, -2.78, -1.156], [-4.557, -5.652, -0.616], [-3.038, -11.78, -0.616], [-1.519, -5.652, -0.616], [0.0, -11.78, -0.616], [-4.557, -9.376, 0.616], [-3.038, -3.248, 0.616], [-1.519, -9.376, 0.616], [0.0, -3.248, 0.616], [-4.557, -6.119, 1.156], [-3.038, -12.247, 1.156], [-1.519, -6.119, 1.156], [0.0, -12.247, 1.156], [-4.557, -0.985, 1.445], [-3.038, -7.113, 1.445], [-1.519, -0.985, 1.445], [0.0, -7.113, 1.445], [-4.557, -2.894, 1.775], [-3.038, -9.022, 1.775], [-1.519, -2.894, 1.775], [0.0, -9.022, 1.775], [-4.557, -4.785, 2.462], [-3.038, -10.913, 2.462], [-1.519, -4.785, 2.462], [0.0, -10.913, 2.462], [-4.557, -8.857, 3.178], [-3.038, -2.729, 3.178], [-1.519, -8.857, 3.178], [0.0, -2.729, 3.178], [-4.557, -10.747, 3.866], [-3.038, -4.619, 3.866], [-1.519, -10.747, 3.866], [0.0, -4.619, 3.866], [-4.557, -0.401, 4.196], [-3.038, -6.529, 4.196], [-1.519, -0.401, 4.196], [0.0, -6.529, 4.196], [-4.557, -7.522, 4.484], [-3.038, -1.394, 4.484], [-1.519, -7.522, 4.484], [0.0, -1.394, 4.484], [-4.555, -4.264, 5.018], [-3.048, -10.422, 5.037], [-1.517, -4.264, 5.018], [-0.009, -10.422, 5.037], [-4.491, -7.995, 6.245], [-3.123, -1.837, 6.261], [-1.452, -7.995, 6.245], [-0.085, -1.838, 6.261], [-1.515, -4.763, 6.779], [-4.553, -4.763, 6.779], [-3.086, -10.865, 6.823], [-0.048, -10.865, 6.823], [0.009, -5.727, 7.095], [-3.03, -5.727, 7.095], [-1.572, -11.832, 7.184], [-4.61, -11.832, 7.184], [-1.648, -1.496, 7.428], [-4.687, -1.496, 7.428], [-2.938, -7.63, 7.414], [-5.976, -7.63, 7.414], [-1.705, -3.45, 8.08], [-4.743, -3.45, 8.08], [-2.895, -9.53, 8.101], [-5.934, -9.53, 8.101], [-4.384, -7.434, 8.774], [-1.345, -7.434, 8.774], [-0.316, -1.386, 8.829], [-3.354, -1.386, 8.829], [-3.374, -3.29, 9.438], [-0.336, -3.29, 9.438], [-4.166, -9.272, 9.522], [-1.127, -9.272, 9.522], [-3.064, -5.107, 10.106], [-6.102, -5.107, 10.106], [-4.458, -6.355, 10.37], [-1.419, -6.355, 10.37], [-4.05, -10.906, 10.497], [-1.011, -10.906, 10.497], [-0.741, -0.495, 10.53], [-3.78, -0.495, 10.53], [-5.623, -8.901, 10.682], [-2.585, -8.901, 10.682], [-2.003, -3.004, 10.709], [-5.042, -3.004, 10.709], [-2.462, -10.583, 12.016], [-5.5, -10.583, 12.016], [-2.404, -4.417, 12.121], [-5.443, -4.417, 12.121], [-5.485, -7.694, 12.248], [-2.446, -7.694, 12.248], [-2.311, -1.602, 12.251], [-5.35, -1.602, 12.251], [-0.902, -6.084, 12.906], [-3.941, -6.084, 12.906], [-0.858, 0.013, 12.947], [-3.897, 0.013, 12.947], [-3.973, -9.162, 12.985], [-0.934, -9.162, 12.985], [-3.857, -3.043, 13.023], [-0.818, -3.043, 13.023], [-3.94, -10.704, 13.834], [-0.902, -10.704, 13.834], [-0.871, -4.572, 13.863], [-3.91, -4.572, 13.863], [-0.908, -7.612, 13.885], [-3.946, -7.612, 13.885], [-0.839, -1.495, 13.903], [-3.877, -1.495, 13.903], [-2.412, -6.085, 14.54], [-5.45, -6.085, 14.54], [-5.424, 0.048, 14.545], [-2.386, 0.048, 14.545], [-5.47, -9.176, 14.546], [-2.432, -9.176, 14.546], [-2.359, -3.035, 14.596], [-5.397, -3.035, 14.596], [-3.916, -1.495, 16.222], [-0.878, -1.495, 16.222], [-3.918, -4.562, 16.221], [-0.88, -4.562, 16.221], [-3.929, -7.622, 16.214], [-0.89, -7.622, 16.214], [-3.928, -10.687, 16.206], [-0.89, -10.687, 16.206], [-2.402, 0.038, 16.861], [-5.44, 0.038, 16.861], [-2.4, -3.03, 16.877], [-5.438, -3.03, 16.877], [-2.405, -6.094, 16.859], [-5.443, -6.094, 16.859], [-2.408, -9.156, 16.858], [-5.446, -9.156, 16.858], [-2.399, -1.493, 17.796], [-5.438, -1.493, 17.796], [-2.401, -4.564, 17.795], [-5.439, -4.564, 17.795], [-2.409, -7.624, 17.789], [-5.447, -7.624, 17.789], [-2.406, -10.687, 17.788], [-5.444, -10.687, 17.788], [-3.924, 0.042, 18.649], [-0.886, 0.042, 18.649], [-3.922, -3.029, 18.656], [-0.884, -3.029, 18.656], [-3.924, -6.095, 18.65], [-0.886, -6.095, 18.65], [-3.925, -9.156, 18.648], [-0.886, -9.156, 18.648], [-2.404, -1.495, 19.518], [-5.442, -1.495, 19.518], [-2.404, -4.562, 19.519], [-5.442, -4.562, 19.519], [-2.407, -7.623, 19.515], [-5.445, -7.623, 19.515], [-2.405, -10.687, 19.512], [-5.444, -10.687, 19.512], [-2.404, 0.037, 20.367], [-5.443, 0.037, 20.367], [-2.405, -3.029, 20.371], [-5.443, -3.029, 20.371], [-2.405, -6.093, 20.372], [-5.443, -6.093, 20.372], [-2.407, -9.156, 20.366], [-5.445, -9.156, 20.366], [-0.886, -1.5, 21.229], [-3.924, -1.5, 21.229], [-0.886, -4.56, 21.231], [-3.924, -4.56, 21.231], [-0.887, -7.626, 21.23], [-3.926, -7.626, 21.23], [-0.886, -10.686, 21.229], [-3.925, -10.686, 21.229], [-2.404, 0.036, 22.09], [-5.442, 0.036, 22.09], [-2.406, -3.03, 22.094], [-5.444, -3.03, 22.094], [-2.407, -6.092, 22.096], [-5.445, -6.092, 22.096], [-2.406, -9.155, 22.091], [-5.444, -9.155, 22.091], [-2.405, -1.496, 23.02], [-5.444, -1.496, 23.02], [-2.407, -4.561, 23.028], [-5.445, -4.561, 23.028], [-2.408, -7.625, 23.025], [-5.446, -7.625, 23.025], [-2.405, -10.688, 23.019], [-5.444, -10.688, 23.019], [-0.886, 0.037, 23.676], [-3.924, 0.037, 23.676], [-0.888, -3.03, 23.683], [-3.926, -3.03, 23.683], [-0.888, -6.091, 23.688], [-3.926, -6.091, 23.688], [-0.888, -9.156, 23.682], [-3.926, -9.156, 23.682], [-2.395, -1.505, 25.316], [-5.433, -1.505, 25.316], [-2.412, -4.564, 25.326], [-5.45, -4.564, 25.326], [-2.417, -7.622, 25.326], [-5.456, -7.622, 25.326], [-2.402, -10.684, 25.313], [-5.44, -10.684, 25.313], [-0.875, 0.038, 25.969], [-3.913, 0.038, 25.969], [-0.882, -3.035, 25.985], [-3.92, -3.035, 25.985], [-0.9, -6.09, 25.995], [-3.939, -6.09, 25.995], [-0.891, -9.156, 25.98], [-3.929, -9.156, 25.98], [-0.874, -1.498, 26.896], [-3.912, -1.498, 26.896], [-0.897, -4.559, 26.935], [-3.935, -4.559, 26.935], [-0.901, -7.631, 26.916], [-3.939, -7.631, 26.916], [-0.882, -10.684, 26.909], [-3.92, -10.684, 26.909]]}}, {"contact_face": "(010)", "contact_strains_percent": [4.6, -0.9], "area_angstrom2": 74.5, "formula": "B64Ga64O96V48", "electron_barrier_eV": 0.44, "hole_barrier_eV": 3.75, "interface_energy_J_per_m2": 2.19, "k_mesh": [4, 2, 1], "largest_force_eV_per_angstrom": 0.054, "relaxation_settled": true, "thickest_mixed_layer_angstrom": 0.0, "contact_atoms": 112, "contact_atoms_over_3.6_angstrom_from_the_semiconductors": 72, "structure_from_the_learned_potential": {"lattice_angstrom": [[-1.519, 6.128, 0.0], [-12.153, 0.0, 0.0], [-4.914, 1.282, 36.018]], "species": ["V", "V", "V", "V", "V", "V", "V", "V", "B", "B", "B", "B", "B", "B", "B", "B", "B", "B", "B", "B", "B", "B", "B", "B", "V", "V", "V", "V", "V", "V", "V", "V", "O", "O", "O", "O", "Ga", "Ga", "Ga", "Ga", "O", "O", "O", "O", "Ga", "Ga", "Ga", "Ga", "O", "O", "O", "O", "O", "O", "O", "O", "Ga", "Ga", "Ga", "Ga", "O", "O", "O", "O", "Ga", "Ga", "Ga", "Ga", "O", "O", "O", "O", "O", "O", "O", "O", "Ga", "Ga", "Ga", "Ga", "O", "O", "O", "O", "Ga", "Ga", "Ga", "Ga", "O", "O", "O", "O", "O", "O", "O", "O", "Ga", "Ga", "Ga", "Ga", "O", "O", "O", "O", "Ga", "Ga", "Ga", "Ga", "O", "O", "O", "O", "O", "O", "O", "O", "Ga", "Ga", "Ga", "Ga", "O", "O", "O", "O", "Ga", "Ga", "Ga", "Ga", "O", "O", "O", "O", "O", "O", "O", "O", "Ga", "Ga", "Ga", "Ga", "O", "O", "O", "O", "Ga", "Ga", "Ga", "Ga", "O", "O", "O", "O", "O", "O", "O", "O", "Ga", "Ga", "Ga", "Ga", "O", "O", "O", "O", "Ga", "Ga", "Ga", "Ga", "O", "O", "O", "O", "O", "O", "O", "O", "Ga", "Ga", "Ga", "Ga", "O", "O", "O", "O", "Ga", "Ga", "Ga", "Ga", "O", "O", "O", "O", "V", "V", "V", "V", "V", "V", "V", "V", "B", "B", "B", "B", "B", "B", "B", "B", "B", "B", "B", "B", "B", "B", "B", "B", "V", "V", "V", "V", "V", "V", "V", "V", "B", "B", "B", "B", "B", "B", "B", "B", "B", "B", "B", "B", "B", "B", "B", "B", "V", "V", "V", "V", "V", "V", "V", "V", "V", "V", "V", "V", "V", "V", "V", "V", "B", "B", "B", "B", "B", "B", "B", "B", "B", "B", "B", "B", "B", "B", "B", "B"], "cartesian_positions_angstrom": [[-6.426, 0.074, -14.78], [-3.569, 0.854, -14.758], [-7.187, 3.143, -14.757], [-10.793, 5.419, -14.74], [-4.333, 3.906, -14.736], [-10.037, 2.366, -14.728], [-0.726, 1.611, -14.72], [-1.482, 4.653, -14.709], [-8.21, 1.235, -13.913], [-3.304, 5.836, -13.907], [-6.165, 5.05, -13.909], [-11.055, 0.442, -13.901], [-5.37, 1.992, -13.896], [-9.018, 4.269, -13.844], [-2.529, 2.771, -13.816], [-11.832, 3.493, -13.786], [-0.345, 0.09, -13.056], [-4.746, 5.45, -13.042], [-9.616, 0.841, -13.037], [-6.79, 1.608, -12.996], [-7.585, 4.7, -12.985], [-3.955, 2.363, -12.955], [-1.113, 3.107, -12.893], [-10.431, 3.892, -12.818], [-5.794, 3.511, -12.378], [-8.598, 2.731, -12.341], [-4.951, 0.436, -12.334], [-9.327, 5.882, -12.312], [-12.248, 5.133, -12.265], [-2.966, 4.478, -12.25], [-2.146, 1.143, -12.226], [-11.445, 1.82, -12.218], [-10.762, 0.296, -10.764], [-1.623, -0.041, -10.748], [-4.643, 0.157, -10.601], [-7.643, 0.094, -10.564], [-10.59, 3.63, -10.412], [-1.413, 3.511, -10.387], [-4.333, 3.381, -10.25], [-7.368, 3.508, -10.241], [-9.051, 2.471, -10.185], [-12.061, 2.345, -10.175], [-2.816, 2.174, -10.101], [-5.924, 2.382, -9.788], [-12.212, 0.433, -9.495], [-9.19, 0.576, -9.494], [-3.046, 0.373, -9.412], [-6.098, 0.518, -9.355], [-10.658, 4.73, -8.912], [-1.493, 4.672, -8.847], [-7.581, 4.701, -8.822], [-4.517, 4.638, -8.791], [-10.634, 0.658, -8.162], [-1.482, 0.606, -8.139], [-7.633, 0.657, -8.099], [-4.53, 0.6, -8.067], [-12.162, 4.826, -7.462], [-9.126, 4.846, -7.439], [-3.024, 4.803, -7.415], [-6.064, 4.815, -7.391], [-9.123, 2.928, -7.224], [-12.157, 2.911, -7.222], [-3.031, 2.891, -7.2], [-6.075, 2.922, -7.094], [-1.508, 1.944, -6.808], [-10.639, 1.971, -6.809], [-4.551, 1.953, -6.772], [-7.612, 1.981, -6.771], [-1.508, 5.186, -6.285], [-10.649, 5.169, -6.301], [-7.609, 5.192, -6.278], [-4.536, 5.198, -6.267], [-10.633, 1.494, -5.056], [-7.607, 1.476, -5.033], [-4.554, 1.47, -5.027], [-1.514, 1.488, -5.05], [-1.519, 4.751, -4.484], [-10.634, 4.751, -4.484], [-7.596, 4.751, -4.484], [-4.557, 4.751, -4.484], [-12.153, 3.757, -4.196], [-9.115, 3.757, -4.196], [-6.076, 3.757, -4.196], [-3.038, 3.757, -4.196], [-12.153, 1.848, -3.866], [-9.115, 1.848, -3.866], [-6.076, 1.848, -3.866], [-3.038, 1.848, -3.866], [-1.519, 6.085, -3.178], [-10.634, 6.085, -3.178], [-7.596, 6.085, -3.178], [-4.557, 6.085, -3.178], [-10.634, 2.013, -2.462], [-7.596, 2.013, -2.462], [-4.557, 2.013, -2.462], [-1.519, 2.013, -2.462], [-10.634, 0.123, -1.775], [-7.596, 0.123, -1.775], [-4.557, 0.123, -1.775], [-1.519, 0.123, -1.775], [-12.153, 4.341, -1.445], [-9.115, 4.341, -1.445], [-6.076, 4.341, -1.445], [-3.038, 4.341, -1.445], [-10.634, 3.348, -1.156], [-7.596, 3.348, -1.156], [-4.557, 3.348, -1.156], [-1.519, 3.348, -1.156], [-12.153, 0.476, -0.616], [-9.115, 0.476, -0.616], [-6.076, 0.476, -0.616], [-3.038, 0.476, -0.616], [-10.634, 2.88, 0.616], [-7.596, 2.88, 0.616], [-4.557, 2.88, 0.616], [-1.519, 2.88, 0.616], [-12.153, 0.008, 1.156], [-9.115, 0.008, 1.156], [-6.076, 0.008, 1.156], [-3.038, 0.008, 1.156], [-12.153, 5.143, 1.445], [-9.115, 5.143, 1.445], [-6.076, 5.143, 1.445], [-3.038, 5.143, 1.445], [-12.153, 3.233, 1.775], [-9.115, 3.233, 1.775], [-6.076, 3.233, 1.775], [-3.038, 3.233, 1.775], [-12.153, 1.343, 2.462], [-9.115, 1.343, 2.462], [-6.076, 1.343, 2.462], [-3.038, 1.343, 2.462], [-10.634, 3.399, 3.178], [-7.596, 3.399, 3.178], [-4.557, 3.399, 3.178], [-1.519, 3.399, 3.178], [-10.634, 1.509, 3.866], [-7.596, 1.509, 3.866], [-4.557, 1.509, 3.866], [-1.519, 1.509, 3.866], [-12.153, 5.727, 4.196], [-9.115, 5.727, 4.196], [-6.076, 5.727, 4.196], [-3.038, 5.727, 4.196], [-10.634, 4.734, 4.484], [-7.596, 4.734, 4.484], [-4.557, 4.734, 4.484], [-1.519, 4.734, 4.484], [-12.157, 1.888, 5.027], [-9.102, 1.883, 5.032], [-6.078, 1.863, 5.057], [-3.044, 1.868, 5.051], [-10.62, 4.292, 6.276], [-7.58, 4.318, 6.301], [-4.568, 4.299, 6.286], [-1.544, 4.286, 6.266], [-9.099, 1.376, 6.77], [-12.16, 1.405, 6.772], [-6.071, 1.385, 6.81], [-3.048, 1.413, 6.809], [-10.635, 0.43, 7.076], [-1.525, 0.465, 7.201], [-4.553, 0.445, 7.223], [-7.588, 0.43, 7.225], [-12.168, 4.669, 7.388], [-3.053, 4.681, 7.417], [-9.105, 4.64, 7.437], [-6.068, 4.658, 7.462], [-12.186, 2.761, 8.062], [-9.074, 2.704, 8.094], [-3.075, 2.749, 8.141], [-6.078, 2.699, 8.163], [-1.562, 4.848, 8.794], [-10.652, 4.784, 8.819], [-4.586, 4.81, 8.85], [-7.572, 4.753, 8.913], [-10.614, 2.846, 9.35], [-1.512, 2.984, 9.416], [-7.524, 2.777, 9.494], [-4.498, 2.919, 9.498], [-10.782, 0.98, 9.738], [-1.741, 1.176, 10.108], [-4.648, 1.006, 10.177], [-7.666, 0.88, 10.191], [-10.877, 5.982, 10.237], [-1.725, 6.114, 10.247], [-4.663, 5.967, 10.383], [-7.646, 5.852, 10.41], [-9.066, 3.262, 10.563], [-12.064, 3.185, 10.604], [-2.931, 3.393, 10.752], [-5.949, 3.053, 10.767], [-5.269, 1.523, 12.221], [-2.411, 2.195, 12.228], [-3.112, 5.001, 12.253], [-5.984, 4.342, 12.267], [-8.907, 3.59, 12.316], [-11.764, 2.905, 12.341], [-8.124, 0.611, 12.342], [-12.439, 5.95, 12.393], [-7.806, 5.578, 12.819], [-3.449, 0.233, 12.9], [-0.608, 0.979, 12.962], [-10.65, 4.768, 12.993], [-9.929, 1.737, 12.998], [-1.336, 4.02, 13.045], [-7.102, 2.503, 13.04], [-4.216, 3.254, 13.058], [-6.406, 5.976, 13.788], [-2.034, 0.569, 13.821], [-9.217, 5.201, 13.848], [-11.347, 1.35, 13.902], [-5.662, 2.9, 13.903], [-12.072, 4.415, 13.916], [-2.779, 3.632, 13.908], [-8.508, 2.106, 13.916], [-4.601, 4.817, 14.712], [-3.838, 1.73, 14.722], [-6.679, 0.977, 14.73], [-1.751, 5.564, 14.742], [-7.443, 4.052, 14.742], [-9.529, 0.201, 14.762], [-0.995, 2.486, 14.762], [-10.291, 3.268, 14.784], [-5.643, 2.891, 15.62], [-6.406, 5.956, 15.567], [-9.24, 5.192, 15.599], [-8.491, 2.118, 15.632], [-12.096, 4.418, 15.636], [-11.338, 1.347, 15.627], [-2.795, 3.651, 15.624], [-2.037, 0.583, 15.587], [-7.063, 2.508, 16.549], [-7.819, 5.575, 16.536], [-10.666, 4.805, 16.55], [-9.914, 1.736, 16.559], [-1.371, 4.033, 16.557], [-0.617, 0.966, 16.544], [-4.219, 3.271, 16.549], [-3.463, 0.207, 16.525], [-5.259, 1.353, 17.173], [-6.019, 4.428, 17.177], [-8.863, 3.661, 17.182], [-8.104, 0.589, 17.179], [-11.718, 2.884, 17.186], [-12.479, 5.949, 17.186], [-2.418, 2.114, 17.178], [-3.179, 5.187, 17.179], [-7.061, 2.512, 18.844], [-7.819, 5.567, 18.844], [-10.671, 4.806, 18.838], [-9.913, 1.743, 18.837], [-1.374, 4.038, 18.843], [-0.615, 0.966, 18.841], [-4.219, 3.273, 18.848], [-3.459, 0.198, 18.845], [-5.26, 1.356, 19.471], [-6.016, 4.42, 19.497], [-8.862, 3.66, 19.478], [-8.108, 0.593, 19.465], [-11.718, 2.891, 19.463], [-12.485, 5.949, 19.473], [-2.416, 2.119, 19.471], [-3.18, 5.179, 19.485], [-6.684, 0.974, 20.396], [-7.442, 4.042, 20.436], [-10.294, 3.278, 20.397], [-9.536, 0.208, 20.387], [-0.989, 2.507, 20.39], [-1.758, 5.561, 20.424], [-3.836, 1.734, 20.4], [-4.593, 4.797, 20.455]]}, "structure_relaxed_in_r2scan": {"lattice_angstrom": [[-1.519, 6.128, 0.0], [-12.153, 0.0, 0.0], [-4.943, 1.289, 36.084]], "species": ["V", "V", "V", "V", "V", "V", "V", "V", "B", "B", "B", "B", "B", "B", "B", "B", "B", "B", "B", "B", "B", "B", "B", "B", "V", "V", "V", "V", "V", "V", "V", "V", "O", "O", "O", "O", "Ga", "Ga", "Ga", "Ga", "O", "O", "O", "O", "Ga", "Ga", "Ga", "Ga", "O", "O", "O", "O", "O", "O", "O", "O", "Ga", "Ga", "Ga", "Ga", "O", "O", "O", "O", "Ga", "Ga", "Ga", "Ga", "O", "O", "O", "O", "O", "O", "O", "O", "Ga", "Ga", "Ga", "Ga", "O", "O", "O", "O", "Ga", "Ga", "Ga", "Ga", "O", "O", "O", "O", "O", "O", "O", "O", "Ga", "Ga", "Ga", "Ga", "O", "O", "O", "O", "Ga", "Ga", "Ga", "Ga", "O", "O", "O", "O", "O", "O", "O", "O", "Ga", "Ga", "Ga", "Ga", "O", "O", "O", "O", "Ga", "Ga", "Ga", "Ga", "O", "O", "O", "O", "O", "O", "O", "O", "Ga", "Ga", "Ga", "Ga", "O", "O", "O", "O", "Ga", "Ga", "Ga", "Ga", "O", "O", "O", "O", "O", "O", "O", "O", "Ga", "Ga", "Ga", "Ga", "O", "O", "O", "O", "Ga", "Ga", "Ga", "Ga", "O", "O", "O", "O", "O", "O", "O", "O", "Ga", "Ga", "Ga", "Ga", "O", "O", "O", "O", "Ga", "Ga", "Ga", "Ga", "O", "O", "O", "O", "V", "V", "V", "V", "V", "V", "V", "V", "B", "B", "B", "B", "B", "B", "B", "B", "B", "B", "B", "B", "B", "B", "B", "B", "V", "V", "V", "V", "V", "V", "V", "V", "B", "B", "B", "B", "B", "B", "B", "B", "B", "B", "B", "B", "B", "B", "B", "B", "V", "V", "V", "V", "V", "V", "V", "V", "V", "V", "V", "V", "V", "V", "V", "V", "B", "B", "B", "B", "B", "B", "B", "B", "B", "B", "B", "B", "B", "B", "B", "B"], "cartesian_positions_angstrom": [[-6.408, 0.076, -14.819], [-3.555, 0.85, -14.8], [-7.171, 3.142, -14.824], [-10.765, 5.404, -14.769], [-4.312, 3.905, -14.798], [-10.016, 2.367, -14.769], [-0.705, 1.614, -14.752], [-1.458, 4.642, -14.757], [-8.188, 1.241, -13.924], [-3.282, 5.818, -13.934], [-6.145, 5.048, -13.952], [-11.032, 0.419, -13.918], [-5.353, 2.006, -13.925], [-8.993, 4.265, -13.883], [-2.512, 2.759, -13.85], [-11.811, 3.488, -13.817], [-0.328, 0.067, -13.078], [-4.736, 5.453, -13.082], [-9.595, 0.83, -13.067], [-6.759, 1.6, -13.036], [-7.57, 4.711, -13.056], [-3.936, 2.356, -13.012], [-1.098, 3.102, -12.949], [-10.393, 3.892, -12.892], [-5.768, 3.543, -12.451], [-8.56, 2.728, -12.372], [-4.94, 0.434, -12.371], [-9.311, 5.867, -12.338], [-12.227, 5.118, -12.286], [-2.967, 4.439, -12.292], [-2.124, 1.092, -12.286], [-11.43, 1.821, -12.266], [-10.734, 0.257, -10.741], [-1.623, 0.008, -10.736], [-4.652, 0.19, -10.601], [-7.654, 0.098, -10.562], [-10.613, 3.638, -10.412], [-1.449, 3.493, -10.372], [-4.43, 3.348, -10.228], [-7.32, 3.478, -10.229], [-9.041, 2.49, -10.188], [-12.077, 2.322, -10.182], [-2.877, 2.238, -9.996], [-5.953, 2.354, -9.602], [-12.211, 0.445, -9.508], [-9.192, 0.591, -9.505], [-3.061, 0.401, -9.427], [-6.114, 0.496, -9.365], [-10.654, 4.728, -8.867], [-1.495, 4.689, -8.826], [-7.585, 4.708, -8.799], [-4.526, 4.666, -8.774], [-10.631, 0.675, -8.147], [-1.482, 0.62, -8.124], [-7.646, 0.657, -8.074], [-4.524, 0.604, -8.037], [-12.156, 4.848, -7.469], [-9.134, 4.86, -7.445], [-3.022, 4.831, -7.426], [-6.064, 4.841, -7.388], [-9.12, 2.947, -7.17], [-12.16, 2.931, -7.177], [-3.035, 2.926, -7.124], [-6.076, 2.964, -6.987], [-1.514, 1.954, -6.813], [-10.639, 1.982, -6.811], [-4.557, 1.966, -6.777], [-7.605, 1.988, -6.775], [-1.504, 5.202, -6.266], [-10.652, 5.18, -6.276], [-7.614, 5.21, -6.257], [-4.529, 5.218, -6.245], [-10.634, 1.511, -5.04], [-7.607, 1.491, -5.016], [-4.554, 1.486, -5.011], [-1.514, 1.506, -5.034], [-1.519, 4.751, -4.484], [-10.634, 4.751, -4.484], [-7.596, 4.751, -4.484], [-4.557, 4.751, -4.484], [-12.153, 3.757, -4.196], [-9.115, 3.757, -4.196], [-6.076, 3.757, -4.196], [-3.038, 3.757, -4.196], [-12.153, 1.848, -3.866], [-9.115, 1.848, -3.866], [-6.076, 1.848, -3.866], [-3.038, 1.848, -3.866], [-1.519, 6.085, -3.178], [-10.634, 6.085, -3.178], [-7.596, 6.085, -3.178], [-4.557, 6.085, -3.178], [-10.634, 2.013, -2.462], [-7.596, 2.013, -2.462], [-4.557, 2.013, -2.462], [-1.519, 2.013, -2.462], [-10.634, 0.123, -1.775], [-7.596, 0.123, -1.775], [-4.557, 0.123, -1.775], [-1.519, 0.123, -1.775], [-12.153, 4.341, -1.445], [-9.115, 4.341, -1.445], [-6.076, 4.341, -1.445], [-3.038, 4.341, -1.445], [-10.634, 3.348, -1.156], [-7.596, 3.348, -1.156], [-4.557, 3.348, -1.156], [-1.519, 3.348, -1.156], [-12.153, 0.476, -0.616], [-9.115, 0.476, -0.616], [-6.076, 0.476, -0.616], [-3.038, 0.476, -0.616], [-10.634, 2.88, 0.616], [-7.596, 2.88, 0.616], [-4.557, 2.88, 0.616], [-1.519, 2.88, 0.616], [-12.153, 0.008, 1.156], [-9.115, 0.008, 1.156], [-6.076, 0.008, 1.156], [-3.038, 0.008, 1.156], [-12.153, 5.143, 1.445], [-9.115, 5.143, 1.445], [-6.076, 5.143, 1.445], [-3.038, 5.143, 1.445], [-12.153, 3.233, 1.775], [-9.115, 3.233, 1.775], [-6.076, 3.233, 1.775], [-3.038, 3.233, 1.775], [-12.153, 1.343, 2.462], [-9.115, 1.343, 2.462], [-6.076, 1.343, 2.462], [-3.038, 1.343, 2.462], [-10.634, 3.399, 3.178], [-7.596, 3.399, 3.178], [-4.557, 3.399, 3.178], [-1.519, 3.399, 3.178], [-10.634, 1.509, 3.866], [-7.596, 1.509, 3.866], [-4.557, 1.509, 3.866], [-1.519, 1.509, 3.866], [-12.153, 5.727, 4.196], [-9.115, 5.727, 4.196], [-6.076, 5.727, 4.196], [-3.038, 5.727, 4.196], [-10.634, 4.734, 4.484], [-7.596, 4.734, 4.484], [-4.557, 4.734, 4.484], [-1.519, 4.734, 4.484], [-12.157, 1.87, 5.011], [-9.103, 1.865, 5.016], [-6.076, 1.844, 5.04], [-3.044, 1.849, 5.035], [-10.614, 4.272, 6.256], [-7.577, 4.304, 6.276], [-4.572, 4.283, 6.267], [-1.547, 4.265, 6.245], [-9.106, 1.367, 6.774], [-12.154, 1.389, 6.777], [-6.071, 1.372, 6.811], [-3.043, 1.4, 6.813], [-10.634, 0.391, 6.985], [-1.522, 0.43, 7.126], [-4.55, 0.423, 7.177], [-7.59, 0.408, 7.17], [-12.166, 4.642, 7.387], [-3.054, 4.651, 7.427], [-9.096, 4.623, 7.445], [-6.073, 4.634, 7.47], [-12.187, 2.752, 8.038], [-9.063, 2.698, 8.072], [-3.073, 2.733, 8.125], [-6.079, 2.679, 8.147], [-1.549, 4.818, 8.774], [-10.646, 4.774, 8.798], [-4.582, 4.793, 8.827], [-7.575, 4.754, 8.868], [-10.596, 2.859, 9.365], [-1.495, 2.955, 9.428], [-7.518, 2.762, 9.505], [-4.498, 2.908, 9.508], [-10.757, 1.001, 9.597], [-1.681, 1.12, 10.006], [-4.633, 1.03, 10.183], [-7.672, 0.863, 10.187], [-10.914, 6.004, 10.229], [-1.644, 6.135, 10.23], [-4.626, 5.986, 10.375], [-7.619, 5.843, 10.412], [-9.056, 3.255, 10.561], [-12.057, 3.164, 10.602], [-2.934, 3.345, 10.736], [-5.976, 3.095, 10.739], [-5.276, 1.52, 12.266], [-2.428, 2.251, 12.282], [-3.105, 5.03, 12.29], [-5.999, 4.354, 12.286], [-8.914, 3.605, 12.338], [-11.765, 2.909, 12.37], [-8.144, 0.616, 12.37], [-12.458, 5.926, 12.448], [-7.832, 5.578, 12.889], [-3.454, 0.241, 12.947], [-0.617, 0.987, 13.009], [-10.654, 4.761, 13.054], [-9.946, 1.743, 13.034], [-1.337, 4.018, 13.08], [-7.111, 2.512, 13.065], [-4.226, 3.276, 13.076], [-6.414, 5.982, 13.816], [-2.041, 0.583, 13.847], [-9.232, 5.206, 13.881], [-11.353, 1.336, 13.923], [-5.675, 2.924, 13.916], [-12.08, 4.423, 13.948], [-2.79, 3.653, 13.932], [-8.518, 2.102, 13.922], [-4.614, 4.828, 14.755], [-3.848, 1.729, 14.75], [-6.69, 0.975, 14.768], [-1.76, 5.565, 14.796], [-7.46, 4.066, 14.767], [-9.535, 0.201, 14.821], [-0.998, 2.492, 14.797], [-10.298, 3.267, 14.816], [-5.651, 2.898, 15.638], [-6.412, 5.962, 15.594], [-9.249, 5.19, 15.629], [-8.497, 2.127, 15.649], [-12.1, 4.415, 15.666], [-11.348, 1.355, 15.65], [-2.804, 3.652, 15.648], [-2.047, 0.59, 15.614], [-7.072, 2.512, 16.57], [-7.826, 5.576, 16.563], [-10.673, 4.805, 16.586], [-9.921, 1.739, 16.589], [-1.38, 4.034, 16.589], [-0.626, 0.971, 16.577], [-4.229, 3.276, 16.577], [-3.472, 0.212, 16.556], [-5.266, 1.357, 17.204], [-6.026, 4.429, 17.207], [-8.868, 3.662, 17.211], [-8.111, 0.594, 17.21], [-11.731, 2.885, 17.217], [-12.491, 5.953, 17.215], [-2.431, 2.118, 17.213], [-3.188, 5.189, 17.212], [-7.064, 2.514, 18.868], [-7.826, 5.57, 18.869], [-10.677, 4.806, 18.866], [-9.917, 1.747, 18.863], [-1.384, 4.037, 18.871], [-0.627, 0.97, 18.87], [-4.229, 3.275, 18.877], [-3.469, 0.202, 18.874], [-5.266, 1.356, 19.504], [-6.023, 4.419, 19.525], [-8.869, 3.66, 19.504], [-8.115, 0.598, 19.492], [-11.727, 2.892, 19.492], [-12.495, 5.954, 19.495], [-2.424, 2.12, 19.511], [-3.188, 5.183, 19.518], [-6.692, 0.98, 20.433], [-7.448, 4.042, 20.466], [-10.3, 3.276, 20.431], [-9.548, 0.217, 20.415], [-0.998, 2.504, 20.433], [-1.765, 5.569, 20.452], [-3.844, 1.734, 20.444], [-4.603, 4.798, 20.488]]}}], "notes_on_the_results": {"notes": ["at electron barriers under 0.31 eV the Fermi level is inside r²SCAN's own conduction band, whose electrons may hold the barrier up", "the search could add or remove atoms at the chemical potentials given, as if from a reservoir, and the interface energy includes what that gained; had the two crystals been their only source, with pure elements left over, the same cells would give 3.05 J/m², or less if those elements reacted in turn", "the valence edge is the highest level on the k-mesh, without spin–orbit coupling, so the gap and the hole barrier may be a little over this method's converged values"]}, "run_times": ["structure search with the learned potential PET-MAD, 3 runs (272 to 328 atoms): 1,723 to 1,904 s each on 16 vCPUs (AMD EPYC).", "r²SCAN relaxation, 3 runs (272 to 328 atoms): 715 to 1,251 s each on 16 vCPUs (Intel Xeon).", "r²SCAN single point (328 atoms): 808 s on 60 vCPUs (Intel Xeon).", "r²SCAN single point (328 atoms): 260 s on 60 vCPUs (Intel Xeon).", "r²SCAN single point (272 atoms): 232 s on 16 vCPUs (Intel Xeon)."]}